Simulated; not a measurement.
{"material": "amorphous Ta₀.₉Sr₀.₁O₂.₃₅ on GaAs", "family": "amorphous insulators on silicon, germanium and other cubic channels", "design": {"channel": "GaAs", "host": "Ta", "guest": "Sr", "share": 0.1, "nitrogen": 0}, "what": "one periodic stack of amorphous Ta₀.₉Sr₀.₁O₂.₃₅ and GaAs(001), with two interfaces", "formula": "Ga48Sr4Ta34As40O101", "method": "A stack is periodic, with two abrupt interfaces on GaAs(001), and has no native oxide, interlayer, hydrogen or fixed charge. Both of the channel's faces end in Ga. The insulator has just enough extra anions to take the electrons of the faces' cut bonds. The insulator was melted and quenched between the faces by the learned potential PET-MAD, with every mass set to 25 u, under restraints that keep the channel whole, its back bonds free of anions, the anions apart and the film unpolarised. Then r²SCAN relaxed it for up to about eight steps at one k-point, with the channel's inner planes held, and lined up the two sides by the potentials at their atoms. The insulator's edges are medians over 6 cells of the glass alone, which PET-MAD quenched and r²SCAN relaxed. They are from PBE0 with 1/ε∞ of exact exchange, in one snapshot of PET-MAD's zero-point and 300 K vibrations. The channel's edges are HSE06's at r²SCAN's lattice, with the valence edge raised as spin–orbit coupling raises r²SCAN's. The code is our DFT code, but for the channel's lattice and spin–orbit shift and the glass's ε∞, which are VASP's.", "check_against_measurements": {"summary": "This method failed its check, against internal photoemission from one group on 12 channels and photoemission from seven groups on silicon. Between channels, a change in the insulator's conduction edge over the channel's valence edge was 0.68 eV off (root mean square), where 0.5 was allowed and predicting no change gives 0.70. A change of insulator was 0.69 eV off for electrons, against 0.64, and 0.87 for holes, against 0.92. Without silica, both were about twice as far off as predicting no change. Against internal photoemission, the conduction edges of insulators other than silica lay 0.5 eV too low on silicon, on average, and 0.5 eV too high on germanium. Barriers for holes were 0.7 eV too high on average, and Al₂O₃'s and HfO₂'s on silicon 0.9 to 2.3 eV too high. Nine of the alloy channels weren't compared, SiGe among them. The channel's gap, which the barrier for electrons subtracts, is unchecked, as are the density, the permittivity and the bonds.", "properties": {}}, "caveats": ["The potential feels no long-range field, and it sets where the ions near the interface end up, and so the interface's dipole. Melting eight pairs again in r²SCAN moved their mean barriers by up to 0.7 eV, and the standard errors leave that out.", "A stack has a gap if r²SCAN gives it over 0.3 eV at its one k-point. The others are averaged in, and the mean is unsound if they are the majority.", "By our own rule, a cell is partly crystallised if its cations' strongest Bragg peak is over half a perfect crystal's. Glassy ones have 0.15 to 0.4 of it, and some lie between.", "The hybrid's gaps of these glasses can miss those of real films by about 2 eV either way. Silica's is 9.9 eV against a measured 8.9 (Afanas'ev and Stesmans, 2000)."], "this_stack": {"electron_barrier_ev": 1.046, "hole_barrier_ev": 3.456, "r2scan_gap_at_one_k_point_ev": 1.647}, "mean_of_all_stacks": {"electron_barrier_ev": 1.074, "hole_barrier_ev": 3.429, "percent_with_a_gap": 100.0}, "partly_crystallised": false, "strongest_bragg_peak_of_the_cations": 0.208, "mean_atom_of_the_channel_faces": {"bonds_to_insulator_anions": 2.0, "bonds_to_insulator_cations": 0.0, "bonds_along_the_face": 0.0, "share_with_under_four_bonds": 0.0}, "largest_force_left_ev_angstrom": 0.115, "quench_ps": 13.8, "structure_from_learned_potential": {"lattice_angstrom": [[11.336, 0.0, 0.0], [0.0, 11.336, 0.0], [0.0, 0.0, 34.137]], "sites_fractional": [["Ga", 0.9616, 0.9493, 0.4223], ["Ga", 0.2376, 0.2639, 0.4157], ["Ga", 0.021, 0.5163, 0.4122], ["Ga", 0.2338, 0.7354, 0.4116], ["Ga", 0.5155, 0.0151, 0.4214], ["Ga", 0.7319, 0.2284, 0.4075], ["Ga", 0.5374, 0.5556, 0.421], ["Ga", 0.7502, 0.7491, 0.4118], ["As", 0.1195, 0.3744, 0.37], ["As", 0.3805, 0.1359, 0.3792], ["As", 0.1182, 0.8775, 0.3752], ["As", 0.3832, 0.6282, 0.3733], ["As", 0.6178, 0.3843, 0.3773], ["As", 0.8776, 0.1082, 0.3743], ["As", 0.6215, 0.8818, 0.3747], ["As", 0.8807, 0.6266, 0.3721], ["Ga", 0.9955, 0.2441, 0.3319], ["Ga", 0.2543, 0.0053, 0.3354], ["Ga", 0.003, 0.7511, 0.3313], ["Ga", 0.2535, 0.501, 0.3321], ["Ga", 0.4995, 0.2543, 0.3338], ["Ga", 0.7478, 0.9978, 0.3317], ["Ga", 0.5011, 0.7552, 0.3321], ["Ga", 0.7516, 0.498, 0.3335], ["As", 0.125, 0.125, 0.2906], ["As", 0.375, 0.375, 0.2906], ["As", 0.125, 0.625, 0.2906], ["As", 0.375, 0.875, 0.2906], ["As", 0.625, 0.125, 0.2906], ["As", 0.875, 0.375, 0.2906], ["As", 0.625, 0.625, 0.2906], ["As", 0.875, 0.875, 0.2906], ["Ga", 0.0, 0.0, 0.2491], ["Ga", 0.25, 0.25, 0.2491], ["Ga", 0.0, 0.5, 0.2491], ["Ga", 0.25, 0.75, 0.2491], ["Ga", 0.5, 0.0, 0.2491], ["Ga", 0.75, 0.25, 0.2491], ["Ga", 0.5, 0.5, 0.2491], ["Ga", 0.75, 0.75, 0.2491], ["As", 0.125, 0.375, 0.2076], ["As", 0.375, 0.125, 0.2076], ["As", 0.125, 0.875, 0.2076], ["As", 0.375, 0.625, 0.2076], ["As", 0.625, 0.375, 0.2076], ["As", 0.875, 0.125, 0.2076], ["As", 0.625, 0.875, 0.2076], ["As", 0.875, 0.625, 0.2076], ["Ga", 0.0, 0.25, 0.166], ["Ga", 0.25, 0.0, 0.166], ["Ga", 0.0, 0.75, 0.166], ["Ga", 0.25, 0.5, 0.166], ["Ga", 0.5, 0.25, 0.166], ["Ga", 0.75, 0.0, 0.166], ["Ga", 0.5, 0.75, 0.166], ["Ga", 0.75, 0.5, 0.166], ["As", 0.125, 0.125, 0.1245], ["As", 0.375, 0.375, 0.1245], ["As", 0.125, 0.625, 0.1245], ["As", 0.375, 0.875, 0.1245], ["As", 0.625, 0.125, 0.1245], ["As", 0.875, 0.375, 0.1245], ["As", 0.625, 0.625, 0.1245], ["As", 0.875, 0.875, 0.1245], ["Ga", 0.9983, 0.9998, 0.0847], ["Ga", 0.2532, 0.2467, 0.0825], ["Ga", 0.9981, 0.5007, 0.0836], ["Ga", 0.2501, 0.7492, 0.0822], ["Ga", 0.5003, 0.0031, 0.0832], ["Ga", 0.7454, 0.2536, 0.0819], ["Ga", 0.4958, 0.5028, 0.0828], ["Ga", 0.7531, 0.7466, 0.0826], ["As", 0.1194, 0.3704, 0.0439], ["As", 0.3763, 0.1207, 0.0396], ["As", 0.1188, 0.8725, 0.044], ["As", 0.3732, 0.6261, 0.0373], ["As", 0.6142, 0.3795, 0.04], ["As", 0.8762, 0.1255, 0.0428], ["As", 0.6308, 0.883, 0.0442], ["As", 0.8706, 0.6132, 0.0412], ["Ga", 0.0272, 0.2163, 0.003], ["Ga", 0.2252, 0.0084, 0.0027], ["Ga", 0.9787, 0.7617, 0.0045], ["Ga", 0.2459, 0.4822, 0.0014], ["Ga", 0.4722, 0.2722, 0.9988], ["Ga", 0.779, 0.9821, 0.0019], ["Ga", 0.5355, 0.737, 0.0044], ["Ga", 0.7187, 0.5177, 0.9973], ["Ta", 0.9145, 0.3386, 0.4911], ["O", 0.4479, 0.533, 0.4649], ["O", 0.7904, 0.2559, 0.9022], ["O", 0.8028, 0.676, 0.7435], ["O", 0.9491, 0.25, 0.9572], ["O", 0.298, 0.0916, 0.8339], ["O", 0.8365, 0.9396, 0.7527], ["O", 0.8682, 0.6092, 0.9145], ["Ta", 0.0322, 0.29, 0.6564], ["O", 0.796, 0.488, 0.8482], ["Ta", 0.9714, 0.2604, 0.9042], ["O", 0.3933, 0.2848, 0.9001], ["O", 0.268, 0.3237, 0.8311], ["O", 0.7279, 0.0307, 0.9499], ["O", 0.7921, 0.24, 0.5222], ["Ta", 0.945, 0.0981, 0.8231], ["O", 0.752, 0.1161, 0.696], ["O", 0.844, 0.4533, 0.7645], ["O", 0.2968, 0.7346, 0.4632], ["O", 0.6849, 0.3471, 0.7224], ["O", 0.0402, 0.7723, 0.7441], ["O", 0.1975, 0.3168, 0.6731], ["O", 0.0915, 0.8921, 0.6264], ["Ta", 0.2165, 0.7845, 0.7578], ["O", 0.5022, 0.8174, 0.9577], ["Ta", 0.886, 0.0886, 0.7246], ["O", 0.4295, 0.8446, 0.5344], ["O", 0.6446, 0.1144, 0.4436], ["O", 0.9772, 0.1059, 0.8774], ["O", 0.0648, 0.158, 0.6263], ["Ta", 0.0425, 0.8084, 0.8516], ["O", 0.8668, 0.3137, 0.6351], ["Ta", 0.717, 0.3769, 0.63], ["O", 0.3431, 0.1127, 0.7559], ["O", 0.6971, 0.2835, 0.811], ["O", 0.2682, 0.9142, 0.9605], ["O", 0.0738, 0.9296, 0.4644], ["O", 0.8162, 0.2783, 0.4507], ["O", 0.2906, 0.4797, 0.8865], ["O", 0.2181, 0.2198, 0.5682], ["Ta", 0.8053, 0.5403, 0.562], ["O", 0.1457, 0.2536, 0.9098], ["O", 0.3933, 0.7627, 0.8371], ["O", 0.8721, 0.8641, 0.9834], ["O", 0.7904, 0.6771, 0.5364], ["O", 0.1071, 0.6537, 0.8771], ["O", 0.6589, 0.6435, 0.4369], ["O", 0.8488, 0.567, 0.6122], ["O", 0.5994, 0.1242, 0.76], ["O", 0.2086, 0.8675, 0.7086], ["Ta", 0.2925, 0.6432, 0.851], ["Ta", 0.346, 0.9365, 0.8388], ["O", 0.6589, 0.66, 0.9839], ["O", 0.2511, 0.0316, 0.5061], ["O", 0.1504, 0.1503, 0.4407], ["Ta", 0.3718, 0.841, 0.9276], ["O", 0.3206, 0.6738, 0.7435], ["O", 0.1793, 0.8118, 0.5314], ["Sr", 0.7603, 0.8024, 0.9263], ["O", 0.0966, 0.1544, 0.7963], ["O", 0.0477, 0.6813, 0.9638], ["Ta", 0.991, 0.608, 0.648], ["Ta", 0.4703, 0.6775, 0.711], ["O", 0.6793, 0.4352, 0.5781], ["O", 0.9525, 0.8421, 0.8918], ["O", 0.4253, 0.9433, 0.4582], ["Ta", 0.4668, 0.0023, 0.7484], ["Ta", 0.8288, 0.3736, 0.8122], ["O", 0.3908, 0.5307, 0.8264], ["O", 0.7273, 0.9874, 0.5194], ["O", 0.8846, 0.1699, 0.7723], ["O", 0.0442, 0.0393, 0.5444], ["Ta", 0.319, 0.3739, 0.7059], ["Ta", 0.7567, 0.5158, 0.7197], ["O", 0.9961, 0.4253, 0.9006], ["Ta", 0.8919, 0.7884, 0.7673], ["O", 0.9194, 0.7315, 0.8179], ["O", 0.9743, 0.2281, 0.7027], ["Sr", 0.4534, 0.8569, 0.605], ["O", 0.5651, 0.2259, 0.9572], ["O", 0.6384, 0.6553, 0.8962], ["Ta", 0.2839, 0.5387, 0.4683], ["Ta", 0.6144, 0.1326, 0.8199], ["O", 0.1457, 0.1307, 0.9836], ["Ta", 0.0635, 0.8448, 0.6779], ["O", 0.9209, 0.4449, 0.5378], ["O", 0.5059, 0.9955, 0.8087], ["O", 0.0535, 0.6674, 0.5944], ["O", 0.2617, 0.3831, 0.4512], ["O", 0.6213, 0.2557, 0.6483], ["O", 0.3018, 0.7173, 0.601], ["Ta", 0.1031, 0.0789, 0.4869], ["O", 0.9941, 0.9867, 0.6981], ["O", 0.6879, 0.4934, 0.6651], ["Ta", 0.1525, 0.0841, 0.5834], ["O", 0.4865, 0.8383, 0.7352], ["O", 0.7733, 0.0704, 0.8279], ["O", 0.7206, 0.4514, 0.9484], ["Ta", 0.171, 0.7881, 0.5853], ["O", 0.485, 0.2513, 0.8225], ["O", 0.179, 0.7045, 0.8096], ["O", 0.4514, 0.282, 0.7028], ["O", 0.9447, 0.284, 0.838], ["O", 0.2654, 0.9643, 0.5902], ["O", 0.4249, 0.9454, 0.8891], ["Ta", 0.2622, 0.359, 0.9234], ["Sr", 0.8984, 0.8501, 0.5112], ["O", 0.0452, 0.2505, 0.5019], ["O", 0.5724, 0.4261, 0.876], ["O", 0.9104, 0.066, 0.4729], ["O", 0.0014, 0.9411, 0.8148], ["O", 0.2589, 0.3406, 0.7546], ["O", 0.4905, 0.7303, 0.6624], ["O", 0.3464, 0.3626, 0.9754], ["Ta", 0.3252, 0.8742, 0.4971], ["O", 0.0549, 0.4468, 0.6335], ["Ta", 0.0287, 0.5816, 0.9208], ["O", 0.8992, 0.5284, 0.69], ["Ta", 0.6708, 0.1615, 0.9227], ["O", 0.1523, 0.5998, 0.4311], ["Ta", 0.6072, 0.2093, 0.7048], ["O", 0.2398, 0.5338, 0.5185], ["Ta", 0.759, 0.1115, 0.489], ["O", 0.124, 0.6754, 0.6718], ["O", 0.3046, 0.9043, 0.7821], ["O", 0.1645, 0.4835, 0.9524], ["Ta", 0.4241, 0.378, 0.8532], ["Ta", 0.2496, 0.2051, 0.7946], ["O", 0.9667, 0.4613, 0.4594], ["O", 0.8521, 0.8424, 0.4408], ["O", 0.3809, 0.522, 0.6966], ["O", 0.5105, 0.0568, 0.6985], ["Sr", 0.1393, 0.4226, 0.5642], ["O", 0.5953, 0.1137, 0.8771], ["O", 0.9216, 0.758, 0.6648], ["O", 0.199, 0.883, 0.8608], ["O", 0.3204, 0.6987, 0.9063], ["Ta", 0.706, 0.5148, 0.8976], ["O", 0.6041, 0.5934, 0.7278]]}, "structure_after_r2scan": {"lattice_angstrom": [[11.336, 0.0, 0.0], [0.0, 11.336, 0.0], [0.0, 0.0, 34.137]], "sites_fractional": [["Ga", 0.9626, 0.9397, 0.4182], ["Ga", 0.2327, 0.2609, 0.4158], ["Ga", 0.0236, 0.5143, 0.4115], ["Ga", 0.2388, 0.7302, 0.41], ["Ga", 0.5189, 0.019, 0.4189], ["Ga", 0.7344, 0.2263, 0.407], ["Ga", 0.5388, 0.5505, 0.4199], ["Ga", 0.7469, 0.748, 0.4105], ["As", 0.1191, 0.3721, 0.3692], ["As", 0.3785, 0.1372, 0.379], ["As", 0.1224, 0.8727, 0.3744], ["As", 0.3858, 0.624, 0.3719], ["As", 0.621, 0.3822, 0.377], ["As", 0.8789, 0.1053, 0.3743], ["As", 0.6203, 0.8817, 0.3735], ["As", 0.8816, 0.6259, 0.3724], ["Ga", 0.994, 0.2425, 0.3316], ["Ga", 0.2548, 0.0056, 0.3348], ["Ga", 0.0023, 0.7495, 0.3307], ["Ga", 0.2527, 0.4994, 0.3317], ["Ga", 0.4996, 0.2545, 0.3335], ["Ga", 0.7479, 0.9973, 0.3312], ["Ga", 0.5012, 0.7546, 0.3313], ["Ga", 0.7524, 0.4982, 0.3332], ["As", 0.125, 0.125, 0.2906], ["As", 0.375, 0.375, 0.2906], ["As", 0.125, 0.625, 0.2906], ["As", 0.375, 0.875, 0.2906], ["As", 0.625, 0.125, 0.2906], ["As", 0.875, 0.375, 0.2906], ["As", 0.625, 0.625, 0.2906], ["As", 0.875, 0.875, 0.2906], ["Ga", 0.0, 0.0, 0.2491], ["Ga", 0.25, 0.25, 0.2491], ["Ga", 0.0, 0.5, 0.2491], ["Ga", 0.25, 0.75, 0.2491], ["Ga", 0.5, 0.0, 0.2491], ["Ga", 0.75, 0.25, 0.2491], ["Ga", 0.5, 0.5, 0.2491], ["Ga", 0.75, 0.75, 0.2491], ["As", 0.125, 0.375, 0.2076], ["As", 0.375, 0.125, 0.2076], ["As", 0.125, 0.875, 0.2076], ["As", 0.375, 0.625, 0.2076], ["As", 0.625, 0.375, 0.2076], ["As", 0.875, 0.125, 0.2076], ["As", 0.625, 0.875, 0.2076], ["As", 0.875, 0.625, 0.2076], ["Ga", 0.0, 0.25, 0.166], ["Ga", 0.25, 0.0, 0.166], ["Ga", 0.0, 0.75, 0.166], ["Ga", 0.25, 0.5, 0.166], ["Ga", 0.5, 0.25, 0.166], ["Ga", 0.75, 0.0, 0.166], ["Ga", 0.5, 0.75, 0.166], ["Ga", 0.75, 0.5, 0.166], ["As", 0.125, 0.125, 0.1245], ["As", 0.375, 0.375, 0.1245], ["As", 0.125, 0.625, 0.1245], ["As", 0.375, 0.875, 0.1245], ["As", 0.625, 0.125, 0.1245], ["As", 0.875, 0.375, 0.1245], ["As", 0.625, 0.625, 0.1245], ["As", 0.875, 0.875, 0.1245], ["Ga", 0.9975, 0.0009, 0.0845], ["Ga", 0.2527, 0.248, 0.0826], ["Ga", 0.9972, 0.5018, 0.0836], ["Ga", 0.25, 0.7498, 0.0825], ["Ga", 0.4986, 0.0048, 0.0832], ["Ga", 0.7443, 0.2551, 0.0822], ["Ga", 0.4948, 0.5041, 0.0825], ["Ga", 0.7522, 0.7479, 0.0829], ["As", 0.1201, 0.3732, 0.0434], ["As", 0.3752, 0.1227, 0.0387], ["As", 0.1195, 0.874, 0.044], ["As", 0.3731, 0.6292, 0.0367], ["As", 0.6161, 0.3821, 0.0395], ["As", 0.875, 0.1284, 0.0427], ["As", 0.6317, 0.8863, 0.0443], ["As", 0.8706, 0.6158, 0.0408], ["Ga", 0.027, 0.2202, 0.0035], ["Ga", 0.2228, 0.0112, 0.0024], ["Ga", 0.9783, 0.7659, 0.0047], ["Ga", 0.2456, 0.4863, 0.0009], ["Ga", 0.4732, 0.2754, 0.9989], ["Ga", 0.7785, 0.9852, 0.0017], ["Ga", 0.5361, 0.7409, 0.0048], ["Ga", 0.7193, 0.5227, 0.9968], ["Ta", 0.913, 0.34, 0.4913], ["O", 0.4503, 0.5246, 0.4638], ["O", 0.7931, 0.2599, 0.9022], ["O", 0.8205, 0.6671, 0.7377], ["O", 0.9506, 0.2593, 0.9576], ["O", 0.3061, 0.093, 0.833], ["O", 0.85, 0.9315, 0.7487], ["O", 0.8701, 0.6161, 0.9122], ["Ta", 0.0422, 0.294, 0.6546], ["O", 0.7966, 0.4992, 0.8461], ["Ta", 0.9736, 0.2678, 0.9049], ["O", 0.398, 0.291, 0.8993], ["O", 0.2722, 0.3282, 0.8312], ["O", 0.728, 0.0357, 0.9493], ["O", 0.7793, 0.2579, 0.5219], ["Ta", 0.9551, 0.1064, 0.8222], ["O", 0.7607, 0.1043, 0.6938], ["O", 0.8536, 0.4487, 0.7618], ["O", 0.3042, 0.7322, 0.4612], ["O", 0.6998, 0.3376, 0.7183], ["O", 0.0579, 0.7715, 0.7413], ["O", 0.2024, 0.3258, 0.6743], ["O", 0.1084, 0.8959, 0.6251], ["Ta", 0.2335, 0.7836, 0.7564], ["O", 0.501, 0.8237, 0.9588], ["Ta", 0.8988, 0.0843, 0.7214], ["O", 0.4412, 0.8462, 0.5307], ["O", 0.6446, 0.1177, 0.4422], ["O", 0.9829, 0.1155, 0.8767], ["O", 0.0822, 0.1626, 0.6256], ["Ta", 0.0503, 0.8141, 0.8494], ["O", 0.8771, 0.3098, 0.631], ["Ta", 0.7231, 0.3623, 0.6273], ["O", 0.3531, 0.113, 0.7554], ["O", 0.7009, 0.2901, 0.8088], ["O", 0.2649, 0.9175, 0.9598], ["O", 0.057, 0.9319, 0.4639], ["O", 0.8207, 0.2734, 0.4502], ["O", 0.2965, 0.486, 0.8858], ["O", 0.2349, 0.2084, 0.5661], ["Ta", 0.8039, 0.5463, 0.5614], ["O", 0.1484, 0.2623, 0.9096], ["O", 0.405, 0.7662, 0.8373], ["O", 0.8724, 0.8683, 0.9832], ["O", 0.7725, 0.6811, 0.5363], ["O", 0.1111, 0.6592, 0.8758], ["O", 0.6565, 0.643, 0.4359], ["O", 0.8601, 0.5841, 0.6093], ["O", 0.6068, 0.1229, 0.759], ["O", 0.2297, 0.8638, 0.7068], ["Ta", 0.3003, 0.6485, 0.8509], ["Ta", 0.3579, 0.9397, 0.839], ["O", 0.6586, 0.6642, 0.9834], ["O", 0.247, 0.0241, 0.502], ["O", 0.1394, 0.1523, 0.4414], ["Ta", 0.3722, 0.846, 0.9281], ["O", 0.3379, 0.671, 0.7439], ["O", 0.1947, 0.8068, 0.5293], ["Sr", 0.7635, 0.8093, 0.9258], ["O", 0.1069, 0.1644, 0.7958], ["O", 0.0448, 0.6883, 0.9625], ["Ta", 0.0069, 0.6086, 0.6439], ["Ta", 0.4862, 0.6759, 0.71], ["O", 0.6843, 0.4354, 0.5785], ["O", 0.9579, 0.8467, 0.889], ["O", 0.4297, 0.9451, 0.4553], ["Ta", 0.4743, 0.9998, 0.7489], ["Ta", 0.8315, 0.3824, 0.8112], ["O", 0.3966, 0.5353, 0.8259], ["O", 0.7068, 0.0019, 0.5212], ["O", 0.896, 0.1611, 0.7693], ["O", 0.0547, 0.0356, 0.5467], ["Ta", 0.333, 0.3748, 0.705], ["Ta", 0.7724, 0.507, 0.7153], ["O", 0.995, 0.4323, 0.8997], ["Ta", 0.9053, 0.7815, 0.762], ["O", 0.9323, 0.7378, 0.8139], ["O", 0.9785, 0.2269, 0.6995], ["Sr", 0.4765, 0.849, 0.6006], ["O", 0.5661, 0.2317, 0.9566], ["O", 0.6393, 0.6626, 0.8957], ["Ta", 0.2868, 0.5351, 0.4673], ["Ta", 0.6225, 0.1381, 0.819], ["O", 0.1406, 0.1309, 0.9829], ["Ta", 0.0828, 0.8431, 0.6762], ["O", 0.9203, 0.4547, 0.5359], ["O", 0.5154, 0.9973, 0.809], ["O", 0.0676, 0.6732, 0.5932], ["O", 0.2596, 0.3792, 0.4515], ["O", 0.6288, 0.2397, 0.6456], ["O", 0.3202, 0.7142, 0.5978], ["Ta", 0.0955, 0.077, 0.4873], ["O", 0.0141, 0.9851, 0.697], ["O", 0.7008, 0.4824, 0.6615], ["Ta", 0.167, 0.077, 0.5838], ["O", 0.5029, 0.8349, 0.7355], ["O", 0.7808, 0.0786, 0.8265], ["O", 0.7228, 0.4588, 0.947], ["Ta", 0.1906, 0.7889, 0.583], ["O", 0.4873, 0.256, 0.8201], ["O", 0.1904, 0.7087, 0.8085], ["O", 0.4631, 0.2796, 0.7001], ["O", 0.9461, 0.2911, 0.8359], ["O", 0.2826, 0.9566, 0.5881], ["O", 0.4296, 0.9502, 0.8897], ["Ta", 0.2667, 0.3659, 0.923], ["Sr", 0.8722, 0.8594, 0.5097], ["O", 0.0437, 0.2527, 0.5056], ["O", 0.578, 0.4319, 0.8744], ["O", 0.9015, 0.073, 0.482], ["O", 0.0139, 0.9516, 0.8147], ["O", 0.2796, 0.3446, 0.7545], ["O", 0.5028, 0.7301, 0.6617], ["O", 0.3466, 0.3671, 0.9752], ["Ta", 0.3341, 0.8729, 0.494], ["O", 0.0647, 0.4466, 0.6283], ["Ta", 0.0315, 0.589, 0.9197], ["O", 0.9148, 0.5182, 0.6857], ["Ta", 0.6716, 0.1667, 0.9223], ["O", 0.156, 0.597, 0.4302], ["Ta", 0.6167, 0.1995, 0.7028], ["O", 0.2449, 0.5313, 0.5178], ["Ta", 0.7484, 0.1234, 0.4906], ["O", 0.1407, 0.6735, 0.6687], ["O", 0.321, 0.9043, 0.7808], ["O", 0.1662, 0.4909, 0.951], ["Ta", 0.4302, 0.3825, 0.8525], ["Ta", 0.2617, 0.2106, 0.7943], ["O", 0.9689, 0.4571, 0.4584], ["O", 0.8453, 0.8461, 0.4389], ["O", 0.3957, 0.5222, 0.6957], ["O", 0.5172, 0.052, 0.6983], ["Sr", 0.1435, 0.4038, 0.558], ["O", 0.5992, 0.1211, 0.8755], ["O", 0.9398, 0.7578, 0.6643], ["O", 0.2086, 0.8848, 0.8595], ["O", 0.3245, 0.7028, 0.9062], ["Ta", 0.7101, 0.5241, 0.8966], ["O", 0.6207, 0.5883, 0.7244]]}, "definitions": "The barrier for holes is the channel's valence edge less the insulator's, and that for electrons is the insulator's conduction edge less the channel's. By our own rule, the glass's valence edge passes over one filled level for every 20 anions, which in oxides usually puts it 0.2 to 0.7 eV under the highest, and with nitrogen can put it further. Its conduction edge passes over up to as many empty levels that are spread over fewer than ten atoms.", "run_times": ["r²SCAN and HSE06 on the channel's crystal in our DFT code (8 atoms): 46 s on 16 vCPUs (Intel Xeon).", "melt, quench and vibrations of the glass with PET-MAD, 6 runs (97 atoms): 2,061 to 2,220 s each on 4 vCPUs (AMD EPYC).", "r²SCAN relaxation of the glass in our DFT code, 6 runs (97 atoms): 237 to 556 s each on 16 vCPUs (AMD EPYC, Intel Xeon).", "levels of the glass in our DFT code, once with HSE06 and twice with dielectric-dependent PBE0, 6 runs (97 atoms): 220 to 418 s each on 16 vCPUs (AMD EPYC, Intel Xeon).", "melt and quench of the insulator on the channel with PET-MAD, 10 runs (227 atoms): 499 to 1,467 s each on 16 vCPUs (AMD EPYC, Intel Xeon).", "r²SCAN relaxation of the stack in our DFT code, 10 runs (227 atoms): 198 to 867 s each on 16 vCPUs (Intel Xeon)."]}